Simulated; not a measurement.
{"formula": "Ni2RhSb", "space_group": "I-4m2", "property": "electric field gradients and quadrupole couplings", "method": {"name": "r²SCAN", "program": "our DFT code", "known_error": "In our tests on 74 crystals, 83 quadrupole couplings of various elements lay typically 10% from the measured ones, and within 25% four times in five, though small ones can be far off."}, "notes": ["The gradients are for atoms at rest. Vzz is the tensor's principal value of largest size. A coupling is the size of eQVzz/h, for the isotope's tabulated quadrupole moment Q (Stone, IAEA, INDC(NDS)-0833, 2021). A site's number counts its element's sites in the structure's order.", "Spin–orbit coupling is left out, which can move the gradients at and beside Sb. In our tests it moved some heavy elements' by next to nothing, and Bi's in Bi₂Se₃ by over half."], "caution": "Some of these results are doubtful; see the notes after them.", "values": {"sites": {"Ni1": {"Vzz_1e21_V_per_m2": 2.99, "asymmetry": 0.0, "isotope": "61Ni", "quadrupole_coupling_size_MHz": 11.7, "highest_NQR_line_MHz": 5.85}, "Ni2": {"Vzz_1e21_V_per_m2": -3.49, "asymmetry": 0.0, "isotope": "61Ni", "quadrupole_coupling_size_MHz": 13.7, "highest_NQR_line_MHz": 6.84}, "Rh": {"Vzz_1e21_V_per_m2": 2.48, "asymmetry": 0.0}, "Sb": {"Vzz_1e21_V_per_m2": -4.28, "asymmetry": 0.0, "Vzz_axis": "along c", "isotope": "121Sb", "quadrupole_coupling_size_MHz": 56.2, "highest_NQR_line_MHz": 16.9}}}, "structure": {"cell": {"a": 3.841, "c": 7.321}, "sites": [["Ni", "2a", 0, 0, 0], ["Ni", "2c", 0, 0.5, 0.25], ["Rh", "2b", 0, 0, 0.5], ["Sb", "2d", 0, 0.5, 0.75]], "relaxed_in": "r²SCAN", "starting_structure": "a calculated one from the Alexandria database"}, "ground_state": {"method": "r²SCAN", "program": "our DFT code", "energy_above_hull_meV_per_atom": 104, "magnetic_order": "none"}, "notes_on_the_results": {"notes": ["By Löwdin's projections, Sb's p orbital along the axis of Vzz holds 1.19 electrons, and the two across it 1.16 each on average. These counts move charge from anions to cations, so they compare only between sites with like neighbours, and to about 0.03 electron. In our tests an imbalance of under 0.2 electron followed the gradient poorly.", "The gradient at Ni1 and Ni2 is less sure than the known error says. In our repeats of gradients over 0.3 × 10²¹ V/m² that passed our other checks, our DFT code's and VASP's sizes differed by over a quarter at 17 of 48 sites of Ni and 12 of 44 of Ir, against 4% of all others.", "At Ni1, Ni2 and Rh, a coarser mesh of k-points may change the gradient by up to a quarter, or by 0.04 × 10²¹ V/m² where it is small."]}, "run_times": {"this_property": ["Our DFT code, r²SCAN single point with electric field gradients (4 atoms, 21,296 k-points): 40 s on 16 vCPUs (Intel Xeon).", "Our DFT code, r²SCAN single point with electric field gradients (4 atoms, 7,776 k-points): 73 s on 4 vCPUs (Intel Xeon).", "Our DFT code, r²SCAN single point (4 atoms, 3,888 k-points): 45 s on 4 vCPUs (Intel Xeon).", "Together these used 19 vCPU-minutes."]}}